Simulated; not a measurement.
{"formula": "RbK2Gd(AsO4)2", "space_group": "P-3m1", "property": "band gap", "method": {"name": "HSE06, without phonons or spin–orbit coupling", "program": "dft", "known_error": "In our tests on crystals other than halides to which it gave 4 to 6 eV, HSE06 missed 14 measured band gaps by 0.4 eV on average, nearly always too narrow, and 28 edges of absorption by as much, either way."}, "notes": ["The least direct gap is taken within one spin.", "HSE06 with spin–orbit coupling isn't set up here for magnets.", "The remaining notes are on the crystal's structure and ground state.", "r²SCAN can choose the wrong magnetic order, or give one to a crystal that really has none."], "caution": "The crystal's structure or ground state is in some doubt; see the notes after the results.", "structure": {"cell": {"a": 5.909, "c": 7.663}, "sites": [["Rb", "1a", 0, 0, 0], ["K", "2d", "1/3", "2/3", 0.3064], ["Gd", "1b", 0, 0, 0.5], ["As", "2d", "1/3", "2/3", 0.7601], ["O", "2d", "1/3", "2/3", 0.9749], ["O", "6i", 0.1795, 0.8205, 0.6743]], "relaxed_in": "r²SCAN", "starting_structure": "a calculated one from the Open Quantum Materials Database"}, "values": {"band_gap_eV": 5.75, "gap_type": "indirect", "valence_top_at": "K", "conduction_bottom_at": "Γ", "least_direct_gap_eV": 5.86, "least_direct_gap_at": "Γ", "band_gap_with_spin_orbit_eV": null}, "ground_state": {"method": "r²SCAN", "program": "dft", "energy_above_hull_meV_per_atom": 6, "band_gap_eV": 4.61, "magnetic_order": "ferromagnetic", "kind_of_order_is_decided_in_this_method": false}, "notes_on_the_results": {"notes": ["Both edges belong to the majority spin.", "The remaining notes are on the crystal's structure and ground state.", "The magnetic order is undecided, since the lowest states are too close to rank with confidence.", "The gap depends on the order: in r²SCAN and on the same k-points, another state, with opposed spins and no net moment, has a gap that is 0.08 eV wider."]}, "run_times": {"this_property": ["HSE06 single point with band energies (14 atoms, 36 k-points, bands at 3 k-points, spin-polarised): 27 s on 16 vCPUs (AMD EPYC)."]}}